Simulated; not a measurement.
{"formula": "Cu8Al", "space_group": "I4/mmm", "property": "optical response and colour of a metal", "method": {"name": "r²SCAN", "program": "dft", "known_error": "In our tests on 21 metals, its reflectance near 633 nm missed the measured one by 4 percentage points in the median, but by 19 to 28 in copper, TiN and AuAl₂, and in an earlier test by 38 in VN."}, "notes": ["The spectrum is that of independent particles, without local fields or spin–orbit coupling. The free electrons' damping isn't calculated, but taken as 0.1 eV. The transitions between bands are smeared by 0.1 eV, and their lifetimes, which would smooth peaks and dips, are left out.", "A reflectance is a flat surface's at normal incidence, and the colour is that of its mirror reflection in daylight. They and ε are means over polarisations. The film is free-standing and has that mean ε, and the sunlight is AM1.5G. The sphere is far smaller than the wavelength, and a value for a range is a mean over photon energy.", "r²SCAN puts the filled d bands of Cu too high, so any transitions from them begin too low, in a true metal by some tenths of an eV.", "The lowest plasmon is taken as the first energy at which ε₁ rises through zero with an ε₂ under 2, or under 5 if that zero is sharp. The strongest peak of energy loss can lie far higher. Over 8 eV ε₁ often grazes zero, so the plasmon can be many eV wide, and another zero could have counted. Its energy hasn't been tested against measurement."], "values": {"unscreened_plasma_energy_of_free_electrons_eV": 8.29, "least_unscreened_plasma_energy_over_polarisations_eV": 8.15, "polarisation_of_plasmon_and_onset": "none, as they are those of the mean ε", "lowest_plasmon_eV": 11.12, "interband_onset_eV": null, "reflectance_percent": {"450 nm": 55, "550 nm": 68, "633 nm": 84, "650 nm": 87}, "permittivity_at_633_nm": {"ε1": -13, "ε2": 4.8}, "interband_ε2": {"0.5 eV": 65, "0.75 eV": 20, "1 eV": 10, "1.25 eV": 5.6, "1.5 eV": 3.3, "2 eV": 4.1, "3 eV": 6.1, "5 eV": 6.4}, "plasmonic_quality_−ε1/ε2_at_633_nm": 2.8, "colour_CIELAB": {"L*": 87, "a*": 6, "b*": 13, "C*": 14}, "sunlight_absorbed_by_an_opaque_piece_percent": 18, "daylight_through_a_10_nm_film_percent": 46, "width_of_hyperbolic_range_eV": 0.0, "absorption_of_a_small_sphere_in_water_um2_per_um3": {"400 to 700 nm": 30, "700 to 1350 nm": 0.93}, "mean_interband_ε2_from_800_to_2500_nm": 16}, "structure": {"cell": {"a": 7.646, "c": 3.609}, "sites": [["Cu", "8h", 0.3323, 0.3323, 0], ["Cu", "8i", 0.3346, 0, 0], ["Al", "2a", 0, 0, 0]], "relaxed_in": "r²SCAN", "starting_structure": "a calculated one from the Alexandria database"}, "ground_state": {"method": "r²SCAN", "program": "dft", "energy_above_hull_meV_per_atom": 6, "magnetic_order": "none"}, "notes_on_the_results": {"notes": ["The free electrons' plasma energy is 8.29 eV (8.1 across c and 8.6 along c). With the transitions between bands, the lowest plasmon lies at 11.12 eV, where the mean ε₁ rises through zero and ε₂, with the free electrons' part, is 1.8.", "Up to 8 eV, the mean ε₂ of the transitions between bands has a local peak of 8.2 at 3.6 eV. It is already over 1 at 0.3 eV, the lowest energy that is looked at, so no onset is given. A clear window, in which it stays under 1 just above the plasmon, is looked for only where the plasmon lies under 5 eV.", "Between 0.5 and 5 eV, a small sphere of it in water absorbs with its most prominent peak at 3.00 eV, where its cross-section for each volume is 50 μm² per μm³ and ε is −2.7 + 6.2i for the polarisation that absorbs most. By 5 eV that cross-section has risen further, to 74. The sphere's plasmon needs ε₁ near −3.5 and a small ε₂."]}, "run_times": {"this_property": ["r²SCAN single point with independent-particle optics (9 atoms, 648 k-points, 35 empty bands): 16 min on 4 vCPUs (AMD EPYC)."]}}